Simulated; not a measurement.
{"series": "A molecule breaks one of a surface atom's bonds (the etchant: HF; the proton's relay: none; the surface: amorphous Si₂N₂O with 1.7 NH₂, 3.4 OH and 3.4 NH per nm²; the site: 2; the atom's end groups: F; the atom's bonds to the solid: 3; the kind of bond: one to the solid)", "what_changes": "the bond", "about": "These values are gathered from the members' own records, and the series may have further members that aren't given here. A pair of members is compared in the methods that have both. The methods disagree on it if two put it in opposite orders, each by more than any stated margin, and it's otherwise too close to tell if one is within that margin. Signs are counted likewise. A percentage is null where the mean size is within the margin. Agreement between methods doesn't show that they're right.", "quantities": [{"quantity": "the barrier from the lowest earlier minimum on the surface to the saddle, in eV", "methods_and_checks": ["Plane-wave PAW DFT on slabs in VASP 6.6.1, with no zero-point terms. A learned potential proposed the structures, r²SCAN+rVV10 converged them, and any other method is a single point on those. Where 17 saddles from the same search were set against experiments, mostly for small molecules on silicon and metals, r²SCAN+rVV10's energy from the gas was off by 0.38 eV on average (70% of their mean size), and too low in 16. Against seven measured activation energies of eliminations from silanes, halodisilanes and germanes in the gas, r²SCAN+rVV10 with zero-point terms was off by 0.18 eV on average (8%), and missed our mark on the changes between like reactions (0.28 eV off, or about 100% of their mean size). On those molecules ωB97M-V (7%) and CCSD(T) (5%) met our marks. The highest step of one atom's removal didn't predict the measured activation energies of eight whole etches of Si and SiO₂, and missed our mark. Three of those, all by halogens or their atoms, had a stage for which no path to a stable product was found, and the other five were off by 0.8 eV on average (about 80%). These checks, and any counts of repeated searches, are from calculations in our DFT code, another code. The quickest 26 of 28 steps that were searched afresh in both codes had the same sort of outcome, though in one a search found only a part of the path. Their r²SCAN+rVV10 barriers and other energies differed by a mean 0.018 eV (under 2%), and by at most 0.05 eV but for two reaction energies (0.13 and 0.28 eV), whose searches probably found different products. The other 2 weren't compared. RPBE has no dispersion term, so can put a state that dispersion binds, as it does a large adsorbed molecule, far too high. The methods' agreement is therefore also counted without it."], "members": [{"member": "to *N (a back bond)", "note": "Its own record lists a doubt.", "r²SCAN+rVV10": 1.47, "HSE06-D3(BJ)": 1.57, "rev-vdW-DF2": 1.46, "RPBE": 1.57}, {"member": "to *O (a back bond)", "note": "Its own record lists a doubt.", "r²SCAN+rVV10": 1.1, "HSE06-D3(BJ)": 1.2, "rev-vdW-DF2": 1.09, "RPBE": 1.29}], "agreement": {"margin": 0.03, "all methods but RPBE": {"on_each_member's_sign": {"agree": 2, "disagree": 0}, "on_each_pair's_order": {"agree": 1, "disagree": 0}}, "all methods": {"on_each_member's_sign": {"agree": 2, "disagree": 0}, "on_each_pair's_order": {"agree": 1, "disagree": 0}}, "HSE06-D3(BJ) against r²SCAN+rVV10": {"on_each_member's_sign": {"agree": 2, "disagree": 0}, "on_each_pair's_order": {"agree": 1, "disagree": 0}, "mean_difference": 0.1, "mean_absolute_difference_as_percent_of_the_mean_size": 7.8, "mean_absolute_difference_in_changes_between_members_as_percent_of_their_mean_size": 0.0}, "rev-vdW-DF2 against r²SCAN+rVV10": {"on_each_member's_sign": {"agree": 2, "disagree": 0}, "on_each_pair's_order": {"agree": 1, "disagree": 0}, "mean_difference": -0.01, "mean_absolute_difference_as_percent_of_the_mean_size": 0.8, "mean_absolute_difference_in_changes_between_members_as_percent_of_their_mean_size": 0.0}, "RPBE against r²SCAN+rVV10": {"on_each_member's_sign": {"agree": 2, "disagree": 0}, "on_each_pair's_order": {"agree": 1, "disagree": 0}, "mean_difference": 0.145, "mean_absolute_difference_as_percent_of_the_mean_size": 11.3, "mean_absolute_difference_in_changes_between_members_as_percent_of_their_mean_size": 24.3}}}, {"quantity": "the largest rise on the whole way from the reactants to the products, any desorption included, in eV", "methods_and_checks": ["Plane-wave PAW DFT on slabs in VASP 6.6.1, with no zero-point terms. A learned potential proposed the structures, r²SCAN+rVV10 converged them, and any other method is a single point on those. Where 17 saddles from the same search were set against experiments, mostly for small molecules on silicon and metals, r²SCAN+rVV10's energy from the gas was off by 0.38 eV on average (70% of their mean size), and too low in 16. Against seven measured activation energies of eliminations from silanes, halodisilanes and germanes in the gas, r²SCAN+rVV10 with zero-point terms was off by 0.18 eV on average (8%), and missed our mark on the changes between like reactions (0.28 eV off, or about 100% of their mean size). On those molecules ωB97M-V (7%) and CCSD(T) (5%) met our marks. The highest step of one atom's removal didn't predict the measured activation energies of eight whole etches of Si and SiO₂, and missed our mark. Three of those, all by halogens or their atoms, had a stage for which no path to a stable product was found, and the other five were off by 0.8 eV on average (about 80%). These checks, and any counts of repeated searches, are from calculations in our DFT code, another code. The quickest 26 of 28 steps that were searched afresh in both codes had the same sort of outcome, though in one a search found only a part of the path. Their r²SCAN+rVV10 barriers and other energies differed by a mean 0.018 eV (under 2%), and by at most 0.05 eV but for two reaction energies (0.13 and 0.28 eV), whose searches probably found different products. The other 2 weren't compared. RPBE has no dispersion term, so can put a state that dispersion binds, as it does a large adsorbed molecule, far too high. The methods' agreement is therefore also counted without it."], "members": [{"member": "to *N (a back bond)", "note": "Its own record lists a doubt.", "r²SCAN+rVV10": 1.47, "HSE06-D3(BJ)": 1.57, "rev-vdW-DF2": 1.46, "RPBE": 1.57}, {"member": "to *O (a back bond)", "note": "Its own record lists a doubt.", "r²SCAN+rVV10": 1.1, "HSE06-D3(BJ)": 1.2, "rev-vdW-DF2": 1.09, "RPBE": 1.29}], "agreement": {"margin": 0.03, "all methods but RPBE": {"on_each_member's_sign": {"agree": 2, "disagree": 0}, "on_each_pair's_order": {"agree": 1, "disagree": 0}}, "all methods": {"on_each_member's_sign": {"agree": 2, "disagree": 0}, "on_each_pair's_order": {"agree": 1, "disagree": 0}}, "HSE06-D3(BJ) against r²SCAN+rVV10": {"on_each_member's_sign": {"agree": 2, "disagree": 0}, "on_each_pair's_order": {"agree": 1, "disagree": 0}, "mean_difference": 0.1, "mean_absolute_difference_as_percent_of_the_mean_size": 7.8, "mean_absolute_difference_in_changes_between_members_as_percent_of_their_mean_size": 0.0}, "rev-vdW-DF2 against r²SCAN+rVV10": {"on_each_member's_sign": {"agree": 2, "disagree": 0}, "on_each_pair's_order": {"agree": 1, "disagree": 0}, "mean_difference": -0.01, "mean_absolute_difference_as_percent_of_the_mean_size": 0.8, "mean_absolute_difference_in_changes_between_members_as_percent_of_their_mean_size": 0.0}, "RPBE against r²SCAN+rVV10": {"on_each_member's_sign": {"agree": 2, "disagree": 0}, "on_each_pair's_order": {"agree": 1, "disagree": 0}, "mean_difference": 0.145, "mean_absolute_difference_as_percent_of_the_mean_size": 11.3, "mean_absolute_difference_in_changes_between_members_as_percent_of_their_mean_size": 24.3}}}, {"quantity": "the saddle's energy from the gas, in eV", "methods_and_checks": ["Plane-wave PAW DFT on slabs in VASP 6.6.1, with no zero-point terms. A learned potential proposed the structures, r²SCAN+rVV10 converged them, and any other method is a single point on those. Where 17 saddles from the same search were set against experiments, mostly for small molecules on silicon and metals, r²SCAN+rVV10's energy from the gas was off by 0.38 eV on average (70% of their mean size), and too low in 16. Against seven measured activation energies of eliminations from silanes, halodisilanes and germanes in the gas, r²SCAN+rVV10 with zero-point terms was off by 0.18 eV on average (8%), and missed our mark on the changes between like reactions (0.28 eV off, or about 100% of their mean size). On those molecules ωB97M-V (7%) and CCSD(T) (5%) met our marks. The highest step of one atom's removal didn't predict the measured activation energies of eight whole etches of Si and SiO₂, and missed our mark. Three of those, all by halogens or their atoms, had a stage for which no path to a stable product was found, and the other five were off by 0.8 eV on average (about 80%). These checks, and any counts of repeated searches, are from calculations in our DFT code, another code. The quickest 26 of 28 steps that were searched afresh in both codes had the same sort of outcome, though in one a search found only a part of the path. Their r²SCAN+rVV10 barriers and other energies differed by a mean 0.018 eV (under 2%), and by at most 0.05 eV but for two reaction energies (0.13 and 0.28 eV), whose searches probably found different products. The other 2 weren't compared. RPBE has no dispersion term, so can put a state that dispersion binds, as it does a large adsorbed molecule, far too high. The methods' agreement is therefore also counted without it."], "members": [{"member": "to *N (a back bond)", "note": "Its own record lists a doubt.", "r²SCAN+rVV10": 0.64, "HSE06-D3(BJ)": 0.81, "rev-vdW-DF2": 0.67, "RPBE": 1.09}, {"member": "to *O (a back bond)", "note": "Its own record lists a doubt.", "r²SCAN+rVV10": 0.27, "HSE06-D3(BJ)": 0.45, "rev-vdW-DF2": 0.31, "RPBE": 0.81}], "agreement": {"margin": 0.03, "all methods but RPBE": {"on_each_member's_sign": {"agree": 2, "disagree": 0}, "on_each_pair's_order": {"agree": 1, "disagree": 0}}, "all methods": {"on_each_member's_sign": {"agree": 2, "disagree": 0}, "on_each_pair's_order": {"agree": 1, "disagree": 0}}, "HSE06-D3(BJ) against r²SCAN+rVV10": {"on_each_member's_sign": {"agree": 2, "disagree": 0}, "on_each_pair's_order": {"agree": 1, "disagree": 0}, "mean_difference": 0.175, "mean_absolute_difference_as_percent_of_the_mean_size": 38.5, "mean_absolute_difference_in_changes_between_members_as_percent_of_their_mean_size": 2.7}, "rev-vdW-DF2 against r²SCAN+rVV10": {"on_each_member's_sign": {"agree": 2, "disagree": 0}, "on_each_pair's_order": {"agree": 1, "disagree": 0}, "mean_difference": 0.035, "mean_absolute_difference_as_percent_of_the_mean_size": 7.7, "mean_absolute_difference_in_changes_between_members_as_percent_of_their_mean_size": 2.7}, "RPBE against r²SCAN+rVV10": {"on_each_member's_sign": {"agree": 2, "disagree": 0}, "on_each_pair's_order": {"agree": 1, "disagree": 0}, "mean_difference": 0.495, "mean_absolute_difference_as_percent_of_the_mean_size": 108.8, "mean_absolute_difference_in_changes_between_members_as_percent_of_their_mean_size": 24.3}}}, {"quantity": "the adsorption energy, in eV", "methods_and_checks": ["Plane-wave PAW DFT on slabs in VASP 6.6.1, with no zero-point terms. A learned potential proposed the structures, r²SCAN+rVV10 converged them, and any other method is a single point on those. Where 17 saddles from the same search were set against experiments, mostly for small molecules on silicon and metals, r²SCAN+rVV10's energy from the gas was off by 0.38 eV on average (70% of their mean size), and too low in 16. Against seven measured activation energies of eliminations from silanes, halodisilanes and germanes in the gas, r²SCAN+rVV10 with zero-point terms was off by 0.18 eV on average (8%), and missed our mark on the changes between like reactions (0.28 eV off, or about 100% of their mean size). On those molecules ωB97M-V (7%) and CCSD(T) (5%) met our marks. The highest step of one atom's removal didn't predict the measured activation energies of eight whole etches of Si and SiO₂, and missed our mark. Three of those, all by halogens or their atoms, had a stage for which no path to a stable product was found, and the other five were off by 0.8 eV on average (about 80%). These checks, and any counts of repeated searches, are from calculations in our DFT code, another code. The quickest 26 of 28 steps that were searched afresh in both codes had the same sort of outcome, though in one a search found only a part of the path. Their r²SCAN+rVV10 barriers and other energies differed by a mean 0.018 eV (under 2%), and by at most 0.05 eV but for two reaction energies (0.13 and 0.28 eV), whose searches probably found different products. The other 2 weren't compared. RPBE has no dispersion term, so can put a state that dispersion binds, as it does a large adsorbed molecule, far too high. The methods' agreement is therefore also counted without it."], "members": [{"member": "to *N (a back bond)", "note": "Its own record lists a doubt.", "r²SCAN+rVV10": -0.83, "HSE06-D3(BJ)": -0.76, "rev-vdW-DF2": -0.79, "RPBE": -0.48}, {"member": "to *O (a back bond)", "note": "Its own record lists a doubt.", "r²SCAN+rVV10": -0.83, "HSE06-D3(BJ)": -0.76, "rev-vdW-DF2": -0.78, "RPBE": -0.48}], "agreement": {"margin": 0.03, "all methods but RPBE": {"on_each_member's_sign": {"agree": 2, "disagree": 0}, "on_each_pair's_order": {"agree": 0, "disagree": 0, "too_close_to_tell": 1}}, "all methods": {"on_each_member's_sign": {"agree": 2, "disagree": 0}, "on_each_pair's_order": {"agree": 0, "disagree": 0, "too_close_to_tell": 1}}, "HSE06-D3(BJ) against r²SCAN+rVV10": {"on_each_member's_sign": {"agree": 2, "disagree": 0}, "on_each_pair's_order": {"agree": 0, "disagree": 0, "too_close_to_tell": 1}, "mean_difference": 0.07, "mean_absolute_difference_as_percent_of_the_mean_size": 8.4, "mean_absolute_difference_in_changes_between_members_as_percent_of_their_mean_size": null}, "rev-vdW-DF2 against r²SCAN+rVV10": {"on_each_member's_sign": {"agree": 2, "disagree": 0}, "on_each_pair's_order": {"agree": 0, "disagree": 0, "too_close_to_tell": 1}, "mean_difference": 0.045, "mean_absolute_difference_as_percent_of_the_mean_size": 5.4, "mean_absolute_difference_in_changes_between_members_as_percent_of_their_mean_size": null}, "RPBE against r²SCAN+rVV10": {"on_each_member's_sign": {"agree": 2, "disagree": 0}, "on_each_pair's_order": {"agree": 0, "disagree": 0, "too_close_to_tell": 1}, "mean_difference": 0.35, "mean_absolute_difference_as_percent_of_the_mean_size": 42.2, "mean_absolute_difference_in_changes_between_members_as_percent_of_their_mean_size": null}}}, {"quantity": "the reaction energy, in eV", "methods_and_checks": ["Plane-wave PAW DFT on slabs in VASP 6.6.1, with no zero-point terms. A learned potential proposed the structures, r²SCAN+rVV10 converged them, and any other method is a single point on those. Where 17 saddles from the same search were set against experiments, mostly for small molecules on silicon and metals, r²SCAN+rVV10's energy from the gas was off by 0.38 eV on average (70% of their mean size), and too low in 16. Against seven measured activation energies of eliminations from silanes, halodisilanes and germanes in the gas, r²SCAN+rVV10 with zero-point terms was off by 0.18 eV on average (8%), and missed our mark on the changes between like reactions (0.28 eV off, or about 100% of their mean size). On those molecules ωB97M-V (7%) and CCSD(T) (5%) met our marks. The highest step of one atom's removal didn't predict the measured activation energies of eight whole etches of Si and SiO₂, and missed our mark. Three of those, all by halogens or their atoms, had a stage for which no path to a stable product was found, and the other five were off by 0.8 eV on average (about 80%). These checks, and any counts of repeated searches, are from calculations in our DFT code, another code. The quickest 26 of 28 steps that were searched afresh in both codes had the same sort of outcome, though in one a search found only a part of the path. Their r²SCAN+rVV10 barriers and other energies differed by a mean 0.018 eV (under 2%), and by at most 0.05 eV but for two reaction energies (0.13 and 0.28 eV), whose searches probably found different products. The other 2 weren't compared. RPBE has no dispersion term, so can put a state that dispersion binds, as it does a large adsorbed molecule, far too high. The methods' agreement is therefore also counted without it."], "members": [{"member": "to *N (a back bond)", "note": "Its own record lists a doubt.", "r²SCAN+rVV10": -0.77, "HSE06-D3(BJ)": -0.59, "rev-vdW-DF2": -0.51, "RPBE": 0.32}, {"member": "to *O (a back bond)", "note": "Its own record lists a doubt. It's to the lowest product found. The path's own is -0.46 eV in r²SCAN+rVV10.", "r²SCAN+rVV10": -0.51, "HSE06-D3(BJ)": -0.35, "rev-vdW-DF2": -0.39, "RPBE": -0.04}], "agreement": {"margin": 0.03, "all methods but RPBE": {"on_each_member's_sign": {"agree": 2, "disagree": 0}, "on_each_pair's_order": {"agree": 1, "disagree": 0}}, "all methods": {"on_each_member's_sign": {"agree": 1, "disagree": 1}, "on_each_pair's_order": {"agree": 0, "disagree": 1}}, "HSE06-D3(BJ) against r²SCAN+rVV10": {"on_each_member's_sign": {"agree": 2, "disagree": 0}, "on_each_pair's_order": {"agree": 1, "disagree": 0}, "mean_difference": 0.17, "mean_absolute_difference_as_percent_of_the_mean_size": 26.6, "mean_absolute_difference_in_changes_between_members_as_percent_of_their_mean_size": 7.7}, "rev-vdW-DF2 against r²SCAN+rVV10": {"on_each_member's_sign": {"agree": 2, "disagree": 0}, "on_each_pair's_order": {"agree": 1, "disagree": 0}, "mean_difference": 0.19, "mean_absolute_difference_as_percent_of_the_mean_size": 29.7, "mean_absolute_difference_in_changes_between_members_as_percent_of_their_mean_size": 53.8}, "RPBE against r²SCAN+rVV10": {"on_each_member's_sign": {"agree": 1, "disagree": 1}, "on_each_pair's_order": {"agree": 0, "disagree": 1}, "mean_difference": 0.78, "mean_absolute_difference_as_percent_of_the_mean_size": 121.9, "mean_absolute_difference_in_changes_between_members_as_percent_of_their_mean_size": 238.5}}}]}